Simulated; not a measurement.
{"formula": "Rb5Br2Cl3", "space_group": "C2/m", "property": "orbital make-up of the electronic states", "method": {"name": "r²SCAN+rVV10, with Löwdin's projections of the states", "program": "our DFT code", "known_error": "In our tests on 61 crystals, our DFT code and VASP agreed within 0.05 eV on a centre and 1 point on a share nine times in ten, but another choice of orbitals often changes a share by 10 to 60% of itself, and typically moves a centre by 0.1 eV, or by 0.3 for an early metal's d and 0.7 for a metal's p."}, "notes": ["Our DFT code projects the states on free atoms' orbitals, made orthogonal by Löwdin's method, and our own script averages over energy, so counts and shares are approximate.", "A shell's centre is the mean energy of the middle 80% of its filled states, over all its element's atoms, and its marks are the means around their 10% and 90% points. Its count includes its share of the bonds, so a formally empty shell has one too.", "Energies are from the valence-band top, and states are counted down to −17 eV. A shell may have gaps between its marks, so its centre is a mean and needn't be a level. Weight in a distant band can pull a mark far out, and the centre too.", "The shares of the highest filled and the lowest empty state are means over any states that are degenerate with them. Those within 0.3 eV can differ, since a flatter band nearby can outweigh that state.", "These states are calculated without spin–orbit coupling, which would split Br 4p and Rb 4p.", "The remaining notes are on the crystal's structure and ground state.", "The gap of a halide in r²SCAN+rVV10 is typically 25 to 35% too narrow, by our tests."], "caution": "Some of these results are doubtful; see the notes after them.", "structure": {"cell": {"a": 16.937, "b": 4.552, "c": 12.116, "beta": 126.46}, "sites": [["Rb", "2a", 0, 0, 0], ["Rb", "4i", 0.0952, 0, 0.4135], ["Rb", "4i", 0.2923, 0, 0.195], ["Br", "4i", 0.3302, 0, 0.7308], ["Cl", "2d", 0, 0.5, 0.5], ["Cl", "4i", 0.1145, 0, 0.8734]], "relaxed_in": "r²SCAN+rVV10", "starting_structure": "a calculated one from the Alexandria database"}, "values": {"filled_shells": {"Rb 4p": {"electrons_per_atom": 6.0, "centre_eV": -8.64, "lower_mark_eV": -8.9, "upper_mark_eV": -8.4}, "Br 4p": {"electrons_per_atom": 5.8, "centre_eV": -0.42, "lower_mark_eV": -0.8, "upper_mark_eV": -0.2}, "Cl 3p": {"electrons_per_atom": 5.8, "centre_eV": -0.51, "lower_mark_eV": -0.9, "upper_mark_eV": -0.2}}, "shares_within_0.3_eV_of_the_valence_band_top_percent": {"Cl 3p": 58, "Br 4p": 39, "the rest": 2}, "shares_within_0.3_eV_of_the_conduction_band_bottom_percent": {"Cl 3p": 1, "Br 4p": 1, "the rest": 98}, "shares_of_the_highest_filled_state_percent": {"Br 4p": 59, "Cl 3p": 40, "the rest": 1}, "shares_of_the_lowest_empty_state_percent": {"the rest": 100}}, "ground_state": {"method": "r²SCAN+rVV10", "program": "our DFT code", "energy_above_hull_meV_per_atom": 45, "magnetic_order": "none"}, "notes_on_the_results": {"notes": ["The highest energy at which Rb 4p holds most of the states is −8.30 eV, and the next band begins 7.20 eV above that.", "The rest of the states lies in shells that aren't named, such as most elements' outer s, or in no orbital, as between the atoms. At the conduction-band bottom it is so large that the named shells are a poor description. Most metals' empty p shells aren't projected on, so their neighbours' counts and shares take in part of that weight."]}, "run_times": {"this_property": ["Our DFT code, r²SCAN+rVV10 single point with density of states (10 atoms, 6×6×6 k-mesh, 13×13×13 k-mesh for the density of states): 92 s on 16 vCPUs (Intel Xeon)."]}}